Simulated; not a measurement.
{"formula": "Hf2MnCoIr2Al2", "space_group": "P-4m2", "property": "relaxed structure and formation energy", "method": {"name": "r²SCAN", "program": "dft", "known_error": "On magnetic metals in our tests, it missed measured formation enthalpies by 0.08 eV per atom and volumes by 2% on average. Its competing phases and elements may have used any of our builds. Put on one zero, their energies agreed within 0.13 meV per atom in nine of ten, but about one magnetic run in fifty ended in another state."}, "notes": ["A learned potential took the relaxation's first steps, and DFT finished it. No distortion of lower symmetry was looked for, except any that an order of spins or orbitals brings, so the crystal may be unstable against one.", "The values with spin–orbit coupling rest on a further run, with no atom moved and the spins started along c. All the others leave it out.", "The hull is built from a list of measured and predicted phases of these elements, in the same method. Most of those were relaxed by a learned potential and then loosely by DFT, which in a few left the potential's cell as it was.", "In our tests the cohesive energies of 22 transition metals missed by 0.4 eV per atom on average, and a compound carries its elements' errors in proportion.", "The states at the Fermi level are averaged over about 0.1 eV.", "A label such as Ir1 counts that element's sites, in the structure's order.", "Our list of phases has no other structure of this formula, so none was compared.", "r²SCAN puts the magnetic metals Cr, Fe and Co too low in energy beside many of their compounds, so one that has been made can seem unstable, most of all where that element is among its competing phases. In our tests, the formation energies of CoSb, Co₂P, Zr₂Co, HfCo₂, FeGe, FeSi and Cr₃Si lay about 0.1 to 0.2 eV per atom above measured ones, but those of Pt's alloys with Cr or Fe (CrPt₃, FePt, FePt₃ and Fe₃Pt) lay about as far below.", "r²SCAN can give a metal moments that are too large, or that the real one lacks, and can choose the wrong order."], "structure": {"cell": {"a": 4.395, "c": 6.344}, "sites": [["Hf", "2g", 0, 0.5, 0.2568], ["Mn", "1a", 0, 0, 0], ["Co", "1c", 0.5, 0.5, 0.5], ["Ir", "1b", 0.5, 0.5, 0], ["Ir", "1d", 0, 0, 0.5], ["Al", "2g", 0, 0.5, 0.7417]], "relaxed_in": "r²SCAN", "before_relaxation": {"source": "a calculated one from the Open Quantum Materials Database", "space_group": "P-4m2", "cell": {"a": 4.384, "c": 6.194}, "sites": [["Hf", "2g", 0, 0.5, 0.249], ["Mn", "1a", 0, 0, 0], ["Co", "1c", 0.5, 0.5, 0.5], ["Ir", "1b", 0.5, 0.5, 0], ["Ir", "1d", 0, 0, 0.5], ["Al", "2g", 0, 0.5, 0.7513]]}}, "values": {"formation_energy_eV_per_atom": -0.797, "energy_above_hull_meV_per_atom": 34, "cohesive_energy_eV_per_atom": 6.06, "band_gap_eV": 0.0, "states_at_fermi_level_per_eV_per_atom": 0.29, "unenhanced_sommerfeld_coefficient_mJ_per_K2_per_mol_of_atoms": 0.67, "density_g_per_cm3": 12.32, "volume_Å3_per_atom": 15.32, "magnetic_order": "ferrimagnetic", "kind_of_order_is_decided_in_this_method": true, "net_moment_μB_per_formula_unit": 1.99, "formation_energy_with_spin_orbit_eV_per_atom": -0.798, "band_gap_with_spin_orbit_eV": 0.0, "states_at_fermi_level_with_spin_orbit_per_eV_per_atom": 0.31, "dimensions_of_bonding": 3, "is_polar": false, "nearest_neighbours_Å": {"Co–Al": 2.68, "Hf–Co": 2.68, "Hf–Ir": 2.68, "Ir–Al": 2.68, "Hf–Mn": 2.74}, "neighbours": {"Hf": "2 Co at 2.68 Å, 4 Ir (2 at 2.68 and 2 at 2.74 Å), 2 Mn at 2.74 Å and 5 Al (1 at 3.08 and 4 at 3.11 Å)", "Mn": "4 Hf at 2.74 Å, 4 Al at 2.74 Å and 6 Ir (4 at 3.11 and 2 at 3.17 Å)", "Co": "4 Al at 2.68 Å, 4 Hf at 2.68 Å and 6 Ir (4 at 3.11 and 2 at 3.17 Å)", "Ir1": "4 Hf at 2.74 Å, 4 Al at 2.74 Å, 4 Mn at 3.11 Å and 2 Co at 3.17 Å", "Ir2": "4 Al at 2.68 Å, 4 Hf at 2.68 Å, 4 Co at 3.11 Å and 2 Mn at 3.17 Å", "Al": "2 Co at 2.68 Å, 4 Ir (2 at 2.68 and 2 at 2.74 Å), 2 Mn at 2.74 Å and 5 Hf (1 at 3.08 and 4 at 3.11 Å)"}, "lowest_mixture_of_other_formulas": [{"formula": "HfIrAl", "space_group": "Pnma", "share_of_atoms": 0.562, "formation_energy_eV_per_atom": -1.016, "structure_is_from": "OQMD"}, {"formula": "HfCoIrAl", "space_group": "F-43m", "share_of_atoms": 0.25, "formation_energy_eV_per_atom": -0.865, "structure_is_from": "OQMD"}, {"formula": "Mn2Co", "space_group": "I4/mmm", "share_of_atoms": 0.188, "formation_energy_eV_per_atom": -0.227, "structure_is_from": "our own calculations"}], "energy_above_that_mixture_meV_per_atom": 34}, "notes_on_the_results": {"notes": ["The formation energy is relative to hcp Hf, antiferromagnetic δ-Mn (lower in r²SCAN than its usual form), ferromagnetic fcc Co (lower in r²SCAN than its usual form), fcc Ir and fcc Al.", "Its electrons could fill whole bands, but these overlap the next by at least 1.56 eV."]}, "run_times": {"relaxation_and_ground_state": ["The learned potential PET-OMat, first guess at the structure, which DFT may not use (8 atoms): 8 s on 4 vCPUs (AMD EPYC).", "r²SCAN single point, 8 runs (8 atoms, spin-polarised): from 16 s (72 k-points) to 51 s (720 k-points) on 4 vCPUs (AMD EPYC), summing to 4.0 min.", "r²SCAN single point, 6 runs (spin-polarised, light settings): from 20 s (16 atoms, 200 k-points) to 47 s (32 atoms, 128 k-points) on 16 vCPUs (AMD EPYC), summing to 3.2 min.", "r²SCAN relaxation, 3 runs (spin-polarised): from 18 s (8 atoms, 294 k-points, 5 steps) to 62 s (16 atoms, 144 k-points, 8 steps) on 16 vCPUs (AMD EPYC), summing to 1.7 min.", "r²SCAN single point with band energies (8 atoms, 720 k-points, bands at 186 k-points, spin-polarised): 26 s on 16 vCPUs (AMD EPYC).", "r²SCAN single point with density of states (8 atoms, 245 k-points, 1,960-point k-mesh for the density of states, spin-polarised): 20 s on 16 vCPUs (AMD EPYC).", "r²SCAN+SOC single point with density of states (8 atoms, 245 k-points, 1,960-point k-mesh for the density of states): 50 s on 16 vCPUs (AMD EPYC).", "Together these used 2.0 vCPU-hours."]}}